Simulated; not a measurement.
{"formula": "TlNb2PS10", "space_group": "Pc", "property": "refractive index and optical absorption", "method": {"name": "r²SCAN+rVV10 by independent particles, moved to HSE06's gap, without excitons, local fields, phonons or spin–orbit coupling", "program": "dft", "known_error": "In our tests on 54 crystals with direct gaps over 1.2 eV, it missed the refractive index measured below the gap by 3% on average, while Abbe numbers were about a quarter too high, and absorption near the edge was often only half the measured."}, "notes": ["If p, d or f levels of Tl form a band edge, spin–orbit coupling mixes them, which can brighten a weak or forbidden transition, though not one that parity forbids, and can shrink the spread between polarisations.", "The onsets share the error of HSE06's gap. In our tests on 150 semiconductors to which it gave 1 to 4 eV, HSE06 missed the measured gap by 0.3 eV on average, and was up to about 1 eV too narrow in ionic ones.", "Coordinates of k are in the reciprocal axes of the conventional cell.", "The remaining notes are on the crystal's structure and ground state.", "The gap in r²SCAN+rVV10 is typically 20 to 30% too narrow, by our tests."], "caution": "Some of these results are doubtful; see the notes after them.", "structure": {"cell": {"a": 6.944, "b": 7.347, "c": 13.055, "beta": 106.53}, "sites": [["Tl", "2a", 0, 0.0095, 0], ["Nb", "2a", 0.4167, 0.4352, 0.2424], ["Nb", "2a", 0.4248, 0.4442, 0.9528], ["P", "2a", 0.5773, 0.094, 0.122], ["S", "2a", 0.1552, 0.3632, 0.3316], ["S", "2a", 0.1549, 0.3722, 0.7881], ["S", "2a", 0.1594, 0.45, 0.0582], ["S", "2a", 0.3532, 0.3329, 0.5889], ["S", "2a", 0.373, 0.0908, 0.2097], ["S", "2a", 0.4356, 0.0876, 0.9605], ["S", "2a", 0.6792, 0.3493, 0.4142], ["S", "2a", 0.685, 0.3602, 0.1388], ["S", "2a", 0.6968, 0.3896, 0.8635], ["S", "2a", 0.7867, 0.0939, 0.672]], "relaxed_in": "r²SCAN+rVV10", "starting_structure": "a calculated one from the Materials Project"}, "values": {"refractive_index_at_long_wavelengths": 2.59, "electronic_permittivity": 6.73, "refractive_index_at_589_nm": 2.81, "refractive_index_at_589_nm_by_polarisation": {"nearly perpendicular to the bc plane": 2.7, "along b": 2.74, "at 3° from c": 2.99}, "birefringence_at_long_wavelengths": 0.18, "birefringence_at_589_nm": 0.289, "abbe_number": null, "onset_of_direct_absorption_at_1_per_μm_eV": 2.35, "onset_above_band_gap_eV": 0.21, "onset_of_direct_absorption_at_10_per_μm_eV": 3.25, "direct_absorption_at_589_nm_per_μm": 0, "efficiency_of_an_ideal_solar_cell_0.5_μm_thick_by_direct_absorption_percent": 14.1}, "ground_state": {"method": "r²SCAN+rVV10", "program": "dft", "energy_above_hull_meV_per_atom": 0, "magnetic_order": "none"}, "notes_on_the_results": {"notes": ["Every transition is moved up by 0.70 eV, which makes the least direct gap 2.17 eV, as in HSE06. The band gap in HSE06 is 2.14 eV, and without phonons nothing is absorbed between the two.", "The transition across r²SCAN+rVV10's least direct gap, at a point near k = (0.42, 0.5, −0.34), is weak: its Kane energy 2|p|²/m is 0.06 eV, as a mean over polarisations. The first transition at that point whose mean Kane energy is 1 eV or more lies 1.24 eV higher.", "Some polarisation reaches 1 per μm at 2.21 eV, and at 2.80 eV all of them do, a spread of 0.59 eV. The first polarisation lies at 35° from c and the last at 5° from a, 43° apart. In between, the strongest absorption falls back to 1.7 per μm, at 2.59 eV.", "Up to 9 eV, the mean ε₂, smoothed, has a peak of 9.0 at 4.9 eV.", "The mean index rises by 0.1864 from 656 to 486 nm, for an Abbe number of 9.7, which doesn't count, since the crystal absorbs at or near those wavelengths.", "Sunlight (AM1.5G) offers 11.8 mA/cm² above the band gap of 2.14 eV, of which a film 500 nm thick on a mirror, with no reflection at its front, absorbs 8.4. With only the radiative loss of a perfect absorber with that gap, a film's efficiency would be 14.1%.", "Spin–orbit coupling, which is left out, narrows the least direct gap by 0.07 eV, and may move the onsets by as much. The absorption at 589 nm could then be much stronger.", "The remaining notes are on the crystal's structure and ground state.", "The crystal's strongest bonds, judged by their lengths, formed layers before its relaxation, and now form a three-dimensional network."]}, "run_times": {"this_property": ["HSE06 single point with band energies (28 atoms, 24 k-points, bands at 8 k-points): 91 s on 32 vCPUs (AMD EPYC).", "r²SCAN+rVV10 single point with independent-particle optics, 2 runs (28 atoms, 30 k-points): 47 s (1 k-point for the optics, 61 empty bands) and 7.1 min (139 empty bands) on 16 vCPUs (AMD EPYC).", "Together these used 2.9 vCPU-hours."]}}